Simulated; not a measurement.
{"formula": "Y4GeBi2Se", "space_group": "P2/m", "property": "relaxed structure and formation energy", "method": {"name": "r²SCAN+rVV10", "program": "dft"}, "notes": ["A learned potential took the relaxation's first steps, and DFT finished it. No distortion of lower symmetry was looked for, except any that an order of spins or orbitals brings, so the crystal may be unstable against one.", "The values with spin–orbit coupling rest on a further run, with no atom moved. All the others leave it out.", "The hull is built from a list of measured and predicted phases of these elements, in the same method. Most of those were relaxed by a learned potential and then loosely by DFT, which in a few left the potential's cell as it was.", "In our tests the cohesive energies of 22 transition metals missed by 0.4 eV per atom on average, and a compound carries its elements' errors in proportion.", "Without spin–orbit coupling, which lowers free atoms of Tl, Pb, Bi and Po, the cohesive energy is too high.", "The states at the Fermi level are averaged over about 0.1 eV.", "A label such as Y1 counts that element's sites, in the structure's order.", "The formation energy is relative to hcp Y (ferromagnetic in r²SCAN+rVV10, unlike the real metal; the moments lower that metal by about 40 meV per Y atom), diamond Ge, rhombohedral Bi and trigonal Se.", "Our list of phases has no other structure of this formula, so none was compared."], "structure": {"cell": {"a": 7.381, "b": 4.275, "c": 7.46, "beta": 109.18}, "sites": [["Y", "2m", 0.2463, 0, 0.7671], ["Y", "2n", 0.2372, 0.5, 0.2286], ["Ge", "1a", 0, 0, 0], ["Bi", "1f", 0, 0.5, 0.5], ["Bi", "1g", 0.5, 0, 0.5], ["Se", "1e", 0.5, 0.5, 0]], "relaxed_in": "r²SCAN+rVV10", "before_relaxation": {"source": "a calculated one from the Alexandria database", "space_group": "P2/m", "cell": {"a": 7.431, "b": 4.283, "c": 7.534, "beta": 109.06}, "sites": [["Y", "2m", 0.2474, 0, 0.769], ["Y", "2n", 0.2369, 0.5, 0.227], ["Ge", "1a", 0, 0, 0], ["Bi", "1f", 0, 0.5, 0.5], ["Bi", "1g", 0.5, 0, 0.5], ["Se", "1e", 0.5, 0.5, 0]]}}, "values": {"formation_energy_eV_per_atom": -1.359, "energy_above_hull_meV_per_atom": 43, "cohesive_energy_eV_per_atom": 5.01, "band_gap_eV": 0.0, "states_at_fermi_level_per_eV_per_atom": 0.14, "unenhanced_sommerfeld_coefficient_mJ_per_K2_per_mol_of_atoms": 0.34, "density_g_per_cm3": 6.91, "volume_Å3_per_atom": 27.79, "magnetic_order": "none", "formation_energy_with_spin_orbit_eV_per_atom": -1.352, "band_gap_with_spin_orbit_eV": 0.0, "states_at_fermi_level_with_spin_orbit_per_eV_per_atom": 0.14, "dimensions_of_bonding": 3, "is_polar": false, "nearest_neighbours_Å": {"Y–Ge": 2.9, "Y–Se": 2.97, "Y–Bi": 3.08}, "neighbours": {"Y1": "1 Ge at 2.90 Å, 2 Se at 2.99 Å and 3 Bi (2 at 3.08 and 1 at 3.15 Å)", "Y2": "2 Ge at 2.93 Å, 1 Se at 2.97 Å and 3 Bi (1 at 3.08 and 2 at 3.14 Å)", "Ge": "6 Y (2 at 2.90 and 4 at 2.93 Å) [octahedron, angles 86 to 94°]", "Bi1": "6 Y at 3.08 Å [octahedron, angles 85 to 95°]", "Bi2": "6 Y (4 at 3.14 and 2 at 3.15 Å) [octahedron, angles 86 to 94°]", "Se": "6 Y (2 at 2.97 and 4 at 2.99 Å) [SeY₆ octahedron, angles 86 to 94°]"}, "lowest_mixture_of_other_formulas": [{"formula": "YBi", "space_group": "Fm-3m", "share_of_atoms": 0.5, "formation_energy_eV_per_atom": -1.141, "structure_is_from": "the Materials Project"}, {"formula": "Y2GeSe", "space_group": "I4_1/amd", "share_of_atoms": 0.5, "formation_energy_eV_per_atom": -1.663, "structure_is_by_analogy": true}], "energy_above_that_mixture_meV_per_atom": 43}, "notes_on_the_results": {"notes": ["No lower state came from starting with parallel spins.", "Its electrons could fill whole bands, but these overlap the next by at least 1.17 eV."], "on_the_method": {"known_error": "On compounds with a large volume per atom in our tests, it missed measured formation enthalpies by 0.06 eV per atom and volumes by 1.7% on average. Its competing phases and elements may have used any of our builds. Put on one zero, their energies agreed within 0.13 meV per atom in nine of ten, but about one magnetic run in fifty ended in another state."}}, "run_times": {"relaxation_and_ground_state": ["The learned potential PET-MAD, first guess at the structure, which DFT may not use (8 atoms): 8 s on 4 vCPUs (AMD EPYC).", "r²SCAN+rVV10 single point, 2 runs (8 atoms): 10 s (128 k-points, light settings) and 15 s (48 k-points, spin-polarised) on 4 vCPUs (AMD EPYC).", "r²SCAN+rVV10 single point, 3 runs (8 atoms): from 8 s (128 k-points, spin-polarised, light settings) to 16 s (384 k-points) on 16 vCPUs, summing to 33 s.", "r²SCAN+rVV10 relaxation (8 atoms, 168 k-points, 5 steps): 11 s on 16 vCPUs (AMD EPYC).", "r²SCAN+rVV10 single point with band energies (8 atoms, 224 k-points, bands at 311 k-points): 12 s on 16 vCPUs (AMD EPYC).", "r²SCAN+rVV10 single point with density of states (8 atoms, 80 k-points, 640-point k-mesh for the density of states): 9 s on 16 vCPUs (AMD EPYC).", "r²SCAN+rVV10+SOC single point with density of states (8 atoms, 80 k-points, 640-point k-mesh for the density of states): 27 s on 16 vCPUs (AMD EPYC).", "Together these used 27 vCPU-minutes."]}}